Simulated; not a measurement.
{"formula": "K2LiMoCl6", "space_group": "R-3m", "property": "relaxed structure and formation energy", "method": {"name": "r²SCAN+U+rVV10 (U = 2.7 eV on Mo)", "program": "dft", "known_error": "On oxides and halides with a U in our tests, it missed measured formation enthalpies by 0.03 eV per atom and volumes by 2% on average. Its competing phases and elements may have used any of our builds. Put on one zero, their energies agreed within 0.13 meV per atom in nine of ten, but about one magnetic run in fifty ended in another state."}, "notes": ["A learned potential took the relaxation's first steps, and DFT finished it. No distortion of lower symmetry was looked for, except any that an order of spins or orbitals brings, so the crystal may be unstable against one.", "The hull is built from a list of measured and predicted phases of these elements, in the same method. Most of those were relaxed by a learned potential and then loosely by DFT, which in a few left the potential's cell as it was.", "The energies of the metals with a U, and of O₂, F₂ and Cl₂, each have a shift that is fitted to measured formation enthalpies.", "A label such as K1 counts that element's sites, in the structure's order.", "The formation energy is relative to bcc K, bcc Li, Mo's fitted energy and Cl₂'s fitted energy.", "Its gap is called direct or indirect in the zone of the magnetic cell, which is twice as large as the crystal's primitive cell and folds its bands.", "r²SCAN+U+rVV10 can choose the wrong magnetic order, or give one to a crystal that really has none."], "caution": "Some of these results are doubtful; see the notes after them.", "values": {"formation_energy_eV_per_atom": -1.856, "energy_above_hull_meV_per_atom": 14, "band_gap_eV": 3.59, "gap_is_direct": true, "least_direct_gap_eV": 3.59, "density_g_per_cm3": 2.67, "volume_Å3_per_atom": 24.49, "magnetic_order": "antiferromagnetic", "kind_of_order_is_decided_in_this_method": true, "net_moment_μB_per_formula_unit": 0.0, "dimensions_of_bonding": 3, "is_polar": false, "nearest_neighbours_Å": {"Mo–Cl": 2.45, "Li–Cl": 2.46, "K–Cl": 3.48}, "neighbours": {"K1 and K2": "12 Cl at 3.48 to 3.61 Å", "Li": "6 Cl (3 at 2.46 and 3 at 2.54 Å) [LiCl₆ octahedron, angles 85 to 92°]", "Mo1 and Mo2": "6 Cl at 2.45 to 2.46 Å [MoCl₆ octahedron]", "Cl1 and Cl2": "1 Mo at 2.45 to 2.46 Å, 1 Li at 2.46 to 2.54 Å and 4 K at 3.48 to 3.61 Å"}, "shortest_distances_of_other_pairs_Å": {"Li–Mo": 3.03}, "lowest_mixture_of_other_formulas": [{"formula": "K3MoCl6", "space_group": "P2_1/c", "share_of_atoms": 0.667, "formation_energy_eV_per_atom": -1.921, "structure_is_from": "the Materials Project"}, {"formula": "Li5MoCl8", "space_group": "Cmmm", "share_of_atoms": 0.28, "formation_energy_eV_per_atom": -1.854, "structure_is_by_analogy": true}, {"formula": "MoCl3", "space_group": "C2/m", "share_of_atoms": 0.053, "formation_energy_eV_per_atom": -1.308, "structure_is_from": "the Materials Project"}], "energy_above_that_mixture_meV_per_atom": 14}, "structure": {"cell": {"a": 6.952, "c": 35.108}, "sites": [["K", "6c", 0, 0, 0.1264], ["K", "6c", 0, 0, 0.293], ["Li", "6c", 0, 0, 0.4136], ["Mo", "3a", 0, 0, 0], ["Mo", "3b", 0, 0, 0.5], ["Cl", "18h", 0.1652, 0.8348, 0.4587], ["Cl", "18h", 0.1652, 0.8348, 0.0407]], "relaxed_in": "r²SCAN+U+rVV10 (U = 2.7 eV on Mo)", "before_relaxation": {"source": "a calculated one from the Alexandria database", "space_group": "R-3m", "cell": {"a": 7.093, "c": 35.887}, "sites": [["K", "6c", 0, 0, 0.126], ["K", "6c", 0, 0, 0.2966], ["Li", "6c", 0, 0, 0.4145], ["Mo", "3a", 0, 0, 0], ["Mo", "3b", 0, 0, 0.5], ["Cl", "18h", 0.1611, 0.8389, 0.4594], ["Cl", "18h", 0.1629, 0.8371, 0.0398]]}}, "notes_on_the_results": {"notes": ["Through its 6 Cl, Li shares a face with 1 Mo, and corners with 3 Mo. Through its 6 Cl, Mo1 shares corners with 6 Li. Through its 6 Cl, Mo2 shares faces with 2 Li. That count leaves out K.", "Another structure of this formula, one from the Materials Project in space group Fm-3m, lies 1 meV per atom above the crystal, which counts as a tie, and has nearly the same volume.", "Occupations of the d shells' natural orbitals, out of 1 for each spin, with U = 2.7 eV on Mo: Mo1, majority 0.99 × 3, 0.35 × 2 and minority 0.29, 0.28, 0.11 × 2, 0.10; Mo2, majority 0.99 × 3, 0.36, 0.35 and minority 0.29 × 2, 0.11, 0.10 × 2.", "The gap in r²SCAN+U+rVV10 may be too narrow, but a U on Mo or W can also open a gap in a crystal that is really a metal."]}, "run_times": {"relaxation_and_ground_state": ["The learned potential PET-MAD, first guess at the structure, which DFT may not use (20 atoms): 16 s on 4 vCPUs (AMD EPYC).", "r²SCAN+U+rVV10 single point, 4 runs (20 atoms, spin-polarised): from 10 s (16 k-points, light settings) to 30 s (25 k-points) on 4 vCPUs (Intel Xeon), summing to 67 s.", "r²SCAN+U+rVV10 single point, 10 runs (spin-polarised): from 7 s (20 atoms, 128 k-points) to 1.7 min (40 atoms, 64 k-points) on 16 vCPUs, summing to 5.1 min.", "r²SCAN+U+rVV10 relaxation (20 atoms, 25 k-points, spin-polarised, 5 steps): 12 s on 16 vCPUs (Intel Xeon).", "r²SCAN+U+rVV10 single point (20 atoms, 16 k-points, light settings): 47 s on 4 vCPUs (Intel Xeon).", "r²SCAN+U+rVV10 single point with band energies, 2 runs (40 atoms, 64 k-points, spin-polarised): 56 s (bands at 56 k-points) and 57 s (bands at 21 k-points) on 16 vCPUs.", "Together these used 2.1 vCPU-hours."]}}